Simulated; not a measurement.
{"formula": "RaAu2F12", "space_group": "P-4m2", "property": "band gap under pressure", "method": {"name": "r²SCAN+rVV10, from cells of slightly less and more volume with the shape and atoms relaxed, at 0 K", "program": "dft", "known_error": "In our tests of r²SCAN on nine mostly stiff crystals without moments, the gap's dE/d ln V was on average 1.0 eV from the measured one and its dE/dP 7 meV per GPa, though a soft crystal's error per GPa can be many times that."}, "notes": ["Its molecules, chains or layers are only weakly bound to one another, so the modulus, and any slope per GPa, is rough.", "The slopes leave out spin–orbit coupling, which can change them.", "The remaining notes are on the crystal's structure and ground state.", "Rough estimates, from structures that learned potentials relaxed, put some other structures of this formula higher, and DFT didn't calculate them.", "Nearly all the compounds of Ra from which the hull is built are copies of like elements' compounds, so a missing competing phase is likelier than usual.", "In our tests on compounds of Rh, Ir, Pd, Pt or Au with oxygen or a halogen, the gap in r²SCAN+rVV10 was typically 30 to 50% narrower than HSE06's, which may itself be too wide."], "caution": "Some of these results are doubtful; see the notes after them.", "values": {"gap_slope_with_pressure_meV_per_GPa": -119, "gap_slope_with_log_volume_eV": 2.11, "least_direct_gap_slope_with_log_volume_eV": 2.11, "hydrostatic_bulk_modulus_GPa": 17.8}, "structure": {"cell": {"a": 6.309, "c": 6.537}, "sites": [["Ra", "1a", 0, 0, 0], ["Au", "2g", 0, 0.5, 0.2917], ["F", "2g", 0, 0.5, -0.0033], ["F", "2g", 0, 0.5, 0.5809], ["F", "8l", 0.206, 0.2779, 0.2835]], "relaxed_in": "r²SCAN+rVV10", "starting_structure": "a guess, made by putting other elements into another crystal's structure, with its cell estimated from like compounds, by learned potentials and a fit to DFT's volumes"}, "ground_state": {"method": "r²SCAN+rVV10", "program": "dft", "energy_above_hull_meV_per_atom": 0, "band_gap_eV": 2.43, "band_gap_with_spin_orbit_eV": 2.34, "magnetic_order": "none"}, "notes_on_the_results": {"notes": ["With 2% less and more volume (steps of 0.02 in ln V), and the shape and atoms relaxed, the pressure changes by +0.39 and −0.32 GPa, which is a bulk modulus of 17.8 GPa. Each 1% of volume changes a by 0.35% and c by 0.29%.", "The r²SCAN+rVV10 gap changes by −43 meV when squeezed and by +42 meV when stretched, so dE/d ln V is 2.11 eV and dE/dP is −118.6 meV per GPa.", "The gap stays direct, so the least direct gap has nearly the same slope.", "In this method a strain lowers the structure's energy, so it is mechanically unstable, and these results are for it with its symmetry kept."]}, "run_times": {"this_property": ["r²SCAN+rVV10 relaxation in a fixed cell, 7 runs (15 atoms, 150 k-points): from 27 s (1 step) to 66 s (4 steps) on 16 vCPUs (Intel Xeon), summing to 5.0 min.", "r²SCAN+rVV10 single point with band energies, 3 runs (15 atoms, 36 k-points, bands at 52 k-points): 18 to 26 s each on 16 vCPUs (Intel Xeon), summing to 65 s.", "Together these used 98 vCPU-minutes."]}}